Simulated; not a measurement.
{"material": "amorphous Si₆₇B₂₈P₅ oxide", "nominal_atomic_percent": {"B": 9.71, "O": 65.34, "P": 1.73, "Si": 23.22}, "how_its_cells_were_made": "The learned potential PET-MAD-S 1.6 cooled 6 melts of about 102 atoms (starting temperature 4300 to 4500 K) at 120 K/ps, with its pressure corrected to DFT's, to 45% of their starting temperature, and then to 300 K in a few ps. VASP, in r²SCAN+rVV10 without spin, then relaxed each glass's atoms and volume at 0 K. Springs kept the hot anions from pairing. So fast a quench leaves more disorder than a real glass has, and the composition may really crystallise or unmix.", "caution": "Some of these results are doubtful; see the notes after them.", "cell": "Number 6 of 6. One cell's values scatter about the glass's.", "atoms_in_the_cell": {"B": 10, "O": 66, "P": 2, "Si": 23}, "structure": {"method": "A learned potential's quench, last relaxed in r²SCAN+rVV10 by our DFT code.", "cubic_cell_side_angstrom": 11.463, "positions_angstrom": {"B": [[11.07, 1.34, 9.28], [4.11, 0.86, 1.75], [9.43, 3.03, 1.22], [7.97, 6.0, 11.32], [3.86, 6.07, 7.67], [11.23, 6.01, 7.45], [6.14, 7.15, 10.23], [2.09, 11.28, 3.26], [1.43, 6.08, 3.31], [5.31, 8.03, 1.13]], "O": [[5.36, 0.29, 1.68], [11.23, 10.41, 9.11], [5.3, 2.6, 8.74], [4.4, 4.96, 8.21], [2.37, 6.29, 0.5], [9.63, 6.2, 2.68], [7.07, 6.17, 10.29], [9.98, 8.33, 9.83], [3.99, 9.53, 9.58], [0.48, 5.1, 3.27], [7.1, 7.15, 3.25], [3.04, 6.85, 8.44], [1.1, 7.37, 3.61], [10.33, 3.67, 9.5], [4.1, 6.43, 6.39], [4.46, 7.2, 1.77], [5.72, 7.54, 8.98], [9.45, 3.24, 6.99], [2.72, 5.72, 3.02], [0.63, 1.67, 8.48], [9.11, 8.56, 3.12], [1.73, 10.5, 10.56], [8.69, 10.48, 9.45], [0.64, 7.08, 7.42], [11.2, 0.1, 6.13], [7.12, 9.25, 4.65], [9.78, 4.33, 4.58], [4.69, 8.95, 7.03], [2.9, 0.31, 8.62], [3.57, 3.62, 10.43], [0.06, 2.6, 5.41], [2.07, 1.16, 6.3], [1.91, 9.32, 8.08], [7.65, 10.77, 2.58], [10.92, 10.01, 0.15], [3.09, 0.28, 2.45], [3.89, 2.03, 1.08], [2.7, 8.48, 5.4], [2.81, 2.94, 8.02], [5.7, 9.15, 1.81], [7.15, 6.99, 5.82], [11.4, 7.5, 0.59], [10.27, 5.99, 8.43], [1.24, 0.69, 3.91], [4.35, 4.62, 1.23], [6.0, 3.09, 11.2], [6.95, 0.96, 9.83], [7.64, 6.21, 1.14], [9.85, 9.48, 7.19], [0.13, 9.14, 5.22], [7.79, 3.26, 9.07], [9.26, 5.63, 10.95], [6.98, 10.47, 11.46], [8.8, 2.38, 0.4], [0.37, 5.41, 10.52], [8.89, 8.22, 0.79], [5.12, 7.91, 4.55], [10.16, 3.67, 2.08], [9.34, 10.57, 4.74], [1.32, 7.78, 9.99], [9.78, 1.39, 8.87], [11.39, 0.83, 10.6], [6.31, 10.12, 8.8], [5.66, 7.85, 11.29], [11.38, 5.02, 6.53], [1.89, 9.92, 3.36]], "P": [[6.7, 7.73, 4.64], [0.22, 10.79, 10.54]], "Si": [[2.65, 10.28, 9.15], [2.12, 1.51, 7.86], [10.48, 10.15, 5.81], [5.19, 9.01, 8.57], [8.33, 9.82, 3.72], [9.81, 9.58, 8.79], [1.06, 6.71, 11.17], [6.44, 10.56, 1.51], [10.35, 4.89, 3.17], [1.45, 8.74, 4.39], [4.48, 3.32, 0.28], [6.54, 2.5, 9.77], [10.37, 5.23, 9.87], [4.02, 3.56, 8.87], [4.15, 7.96, 5.85], [1.71, 7.73, 8.42], [9.26, 2.9, 8.56], [3.5, 5.93, 1.62], [10.52, 3.78, 5.9], [0.74, 1.14, 5.39], [10.23, 8.44, 0.0], [8.47, 7.25, 2.22], [7.2, 10.87, 9.92]]}}, "density": {"method": "The volume that VASP's r²SCAN+rVV10 gave after the learned potential's quench.", "known_error": "It was 4% from the measured density (root mean square) in 45 oxide glasses and dense films.", "g_per_cm3": 2.06}, "thermal_conductivity": {"method": "Calculated by the harmonic theory of Allen and Feldman, in r²SCAN+rVV10 without spin, by our plane-wave PAW DFT code. That relaxed the cell's atoms again at its volume, to 0.003 eV/Å, and found its force constants by perturbation theory, at 500 eV and Γ. They were interpolated to 4×4×4 wavevectors, with the long-ranged forces of the Born charges. A mode's diffusivity sums its couplings to the others by the heat flux, and we gave that sum's delta function a Gaussian's standard deviation of 1.6 meV, which is four spacings of the lower half of the modes. The modes have Bose–Einstein statistics, and the structure is frozen at every temperature. Anharmonicity, the long free paths of sound waves, any electrons' heat and a film's interfaces are left out.", "known_error": "It usually reads low, and it failed its check on films. For about 55 bulk oxide glasses at room temperature, it gave a median 0.8 of the measured value, and 0.65 to 1.1 for eight in ten. About a quarter of those were measured as diffusivities, which we multiplied by our own heat capacities. For 19 oxide and nitride films the median was 0.8 too, but that range was 0.5 to 1.6, and it predicted the changes between one laboratory's films no better than assuming none. In–Zn and In–Ga–Zn oxides read 0.45 to 0.75, and no oxide of Hf or Zr could be checked. Other temperatures are nearly unchecked, and the cold values can be much lower still, as Si₃N₄'s was at 100 K.", "at_300_k_w_per_m_k": 0.756, "along_x_y_and_z_at_300_k_w_per_m_k": [0.803, 0.795, 0.672], "by_temperature_w_per_m_k": {"100 K": 0.393, "150 K": 0.53, "200 K": 0.628, "250 K": 0.701, "300 K": 0.756, "400 K": 0.835, "500 K": 0.886, "600 K": 0.921}}, "dielectric_response": {"method": "Perturbation theory in r²SCAN+rVV10 by our DFT code, on a shifted 2×2×2 mesh, with the ions' part from the harmonic modes at Γ. One soft mode can dominate that part in a cell.", "known_error": "These weren't themselves checked against measurements. In 356 oxide cells both constants were a median 2% above those of a method in VASP, whose static constant erred by about 25% against measured oxides. That one was 1.6 to 1.8 times too high for five of nine films with much La or Zr, and only 0.4 to 0.6 of the four highest measured constants, those of Nb₂O₅, SrTa₂O₆, LaLuO₃ and a bismuth borate.", "electronic_dielectric_constant": 2.1, "static_dielectric_constant": 3.7, "mean_born_charges_e": {"B": 2.23, "O": -1.57, "P": 3.18, "Si": 3.26}}, "notes_on_the_results": {"caution": ["In this cell, as last relaxed in r²SCAN+rVV10 by our DFT code, boron has only two neighbours within 2 Å at 1 of 10 sites. The learned potential's fast quench often leaves such atoms, which a real glass needn't have. In r²SCAN+rVV10, cells with them typically have a harmonic mode at 1,800 to 2,100 cm⁻¹, which cells without them lack."]}, "run_times": ["r²SCAN+rVV10 relaxation, perturbation theory with a field and Allen–Feldman sums in our DFT code (101 atoms): 545 s on 16 vCPUs (AMD EPYC)."]}